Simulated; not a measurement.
{"formula": "In2O3", "space_group": "Ia-3", "property": "point defect", "of": {"defect": "Co on In's site", "site": ["In", "8a", 0, 0, 0]}, "method": {"name": "r²SCAN supercell at one k-point, searched from several starting structures in PBEsol, corrected for its size, and set against HSE06's band edges, with the energies of the states that are stable or nearly so from a larger supercell of 160 atoms", "program": "VASP 6.6.1, with our DFT code for the band edges and the permittivity, and pydefect 0.10.1 for the correction", "known_error": "Twenty-nine levels of Ti to Cu, nearly all in tetrahedral semiconductors, were 0.2 eV from measured ones on average, but both in gaps of over 3.5 eV were 0.8 too high; formation energies were 0.5 eV off for Schottky and Frenkel pairs, nearly all in halides, and a like calculation of neutral oxygen vacancies was 0.8 eV off; those tests had no larger supercell. This method failed a later check on 3d metals on a host atom's site, though it would have passed without the cases in Ge. It missed 8 of 35 measured levels, and we allowed at most a fifth. With each missed one put at a band edge, it was off by 19% of the gap on average, and a guess of mid-gap by 23%. That leaves out 10 more, which it hadn't been run for. Of the 19 in hosts other than Ge it missed 1, and was off by 10%, against that guess's 24%."}, "notes": ["The remaining notes are on the crystal's structure and ground state.", "The gap of an oxide of Zn, Cd, In or tetravalent Sn in r²SCAN is often half the real one."], "caution": "Some of these results are doubtful; see the notes after them.", "structure": {"cell": {"a": 10.158}, "sites": [["In", "8a", 0, 0, 0], ["In", "24d", 0.2839, 0, 0.25], ["O", "48e", 0.0954, 0.1402, 0.6321]], "relaxed_in": "r²SCAN", "starting_structure": "a measured one from the Crystallography Open Database"}, "values": {"host_band_gap_eV": 2.6, "stable_charges": [2, 1, 0], "further_charges_may_be_stable": true, "transition_levels": [{"charges": "+2/+1", "above_valence_band_eV": 0.4, "below_conduction_band_eV": 2.2}, {"charges": "+1/0", "above_valence_band_eV": 1.48, "below_conduction_band_eV": 1.11}], "formation_energy_with_fermi_level_at_valence_band_top_eV": {"+2": -0.91, "+1": -0.51, "0": 0.97, "-1": 3.64}, "formation_energy_with_fermi_level_in_mid_gap_eV": 0.78, "growth_for_these_energies": {"favours_the_defect": "most", "chemical_potentials_from_elements_at_0_K_eV": {"Co": -1.72, "In": -2.98}, "in_equilibrium_with": ["O₂ gas at 1000 K and 1 bar", "solid Co₃O₄ from the Materials Project"]}, "unpaired_electrons": {"+2": 2, "+1": 1, "0": 0}, "capture_of_a_carrier": {"charge_before": 0, "captures": "hole", "zero_phonon_line_eV": 1.48, "relaxation_energy_eV": 0.4, "mean_phonon_energy_meV": 66, "huang_rhys_factor": 6.1, "classical_barrier_to_nonradiative_capture_eV": 0.72, "emission_peak_if_radiative_eV": 1.08, "emission_width_at_300_K_eV": 0.42}}, "ground_state": {"method": "r²SCAN", "program": "our DFT code", "energy_above_hull_meV_per_atom": 0, "magnetic_order": "none"}, "notes_on_the_results": {"notes": ["Charges from +4 to −2 were calculated, in a supercell of 80 atoms whose images lie 10.2 Å apart. There, at one mean-value k-point, away from Γ, VASP relaxed 91 defect structures with PBEsol, and then, with r²SCAN, the best at each charge that the defect held. A relaxation stops, often at its first step in the second functional, once it is predicted to gain under 4 meV more in the first or 8 meV in the second, and that gain is counted. One that runs out of steps may have up to 50 meV left. The size correction (after Kumagai and Oba) uses a static permittivity of 10.5. Each of two sites of In had its own search through the charges. The numbers here are for the site In1, on which the defect costs least in r²SCAN, to within 0.1 eV, in mid-gap.", "Aligned by the mean electrostatic potential, HSE06's valence-band top lies 0.72 eV below r²SCAN's, and its conduction-band bottom 0.21 eV above r²SCAN's, whose gap is 1.66 eV with the supercell's settings. Unless it is said below, a deep level stays put while those edges move, so its depth changes by that edge's shift.", "With r²SCAN, VASP also relaxed the states that are stable or nearly so in a larger supercell, of 160 atoms whose images lie 14.4 Å apart, and corrected them likewise. That changed their energies by −0.12 eV at +2, −0.09 eV at +1, 0.00 eV at 0 and 0.00 eV at −1. The results include those changes, while the structures, the relaxation that follows a capture and any other state's energy are the first cell's. Counting from the valence-band top, the first cell alone gave (+2/+1) at 0.37 eV; (+1/0) at 1.39 eV.", "No negative state was found to be stable in the gap (though the crossing (0/−1) lies only 0.08 eV inside the conduction band).", "At a charge of 0, it has 6 O at 1.97 Å, where In had 6 O at 2.18 Å. At a charge of +1, with one unpaired electron and 88% of the atoms' spin on one Co, it has 6 O at 1.94 Å, where In had 6 O at 2.18 Å. At a charge of +2, with two unpaired electrons and 78% of the atoms' spin on one Co, it has 6 O at 1.91 Å, where In had 6 O at 2.18 Å.", "At a charge of 0 the defect can capture a hole from the valence-band top, which frees 1.48 eV. The atoms then move, by 1.1 amu^½ Å in mass-weighted distance, and give 0.40 eV to phonons, so the emission peaks at 1.08 eV. Of that relaxation, 0.26 eV is the correction for the cell's size, mostly for the ions' polarisation beyond it. The motion and its forces are only those within the cell. By the forces that set off that motion, the phonons' mean energy is 66 meV, and so the Huang–Rhys factor is 6.1. That makes the band 0.38 eV wide at half its height in the cold, and 0.42 eV at 300 K. The two states' parabolas cross 0.72 eV up, which is the classical barrier to capture without light. Any error in HSE06's gap passes into these energies. Stiff modes rule the phonons' mean energy, so the Huang–Rhys factor is a lower bound. This isn't the light of a transition within Co's own d or f shells, which wasn't calculated. The hole is taken from its band's edge, though by this method it first traps itself in this crystal, by 0.34 eV, which would lower the zero-phonon line by as much. In our tests in GaN, this method's emission peaks were 0.15 to 0.9 eV too low.", "Where Co has a partly filled d or f shell, its levels are less sure, since r²SCAN misplaces such a shell. At a charge of +4 a state with four unpaired electrons lay lowest in PBEsol, but had some of its charge in a band. So the one that was kept, with no unpaired electrons, may be an excited state, and that charge more stable than it seems. At a charge of −1 a state with one unpaired electron lay lowest in PBEsol, but had some of its charge in a band. So the one that was kept, with three unpaired electrons, may be an excited state, and that charge more stable than it seems.", "The levels on the other site are only for information, and are from r²SCAN's energies in the first supercell, counted from HSE06's valence-band top. On In2 it costs 0.15 eV more in mid-gap, and has (+2/+1) at 0.53 eV; (+1/0) at 1.52 eV; (0/−1) at 2.37 eV.", "With the Fermi level at the valence-band top, the formation energy is 0.26 eV at a charge of +4. By these runs that charge is never stable, and in a larger cell the defect may not keep it.", "O₂ is taken as no richer than at 1000 K and 1 bar, and all else is at 0 K. With the Fermi level less than 0.51 eV above the valence-band top its energy is below zero, so it would form until it had pushed the Fermi level back.", "The level (+2/+1) lies inside r²SCAN's own valence band, and would leave the gap if it moved with that edge to HSE06's. By this method, the last hole at a charge of +2 is bound hardly more deeply, if at all, than one that traps itself in the perfect crystal, which gains 0.34 eV with its self-interaction avoided. So it may belong or pass to the host, and that charge may not be stable. An electron that might trap itself beside it wasn't sought. Only the nearest neighbours are listed, so longer bonds may be left out. An element's sites are numbered in the order in which the structure lists them. HSE06 often makes so wide a gap too narrow, by a few tenths of an eV or, in the widest, by over 2 eV, so levels may lie further from one edge or both than is given, and one just inside the true gap may be missed. The edges' error also passes into the formation energies of charged states, and of those with a shallow or localised carrier.", "The functionals r²SCAN and HSE06 agree that this defect can turn positive (a donor level), but not on whether it can also turn negative (an acceptor level): in r²SCAN it is stable at a charge of +2, +1 and 0; in HSE06 at +1, 0 and −1. A level counts here however deep it is, and needn't dope the crystal. Further charges may be stable in each. The defect has no settled list of charges in DD-RSH-CAM. The one level that can be compared is (+1/0): r²SCAN and HSE06 put it 57% and 40% of the way up their gaps, and differ by 17% of the gap. Levels that aren't settled in DD-RSH-CAM are left out of this comparison, and the functionals may differ more on those. These results aren't independent: each hybrid starts from r²SCAN's structures and spins and tries no other charge, and r²SCAN takes HSE06's band edges.", "Across a series of dopants on In's site in this crystal, r²SCAN and HSE06 mostly agree on the trend of the levels that both give as values. Among 13 dopants, 40 pairs of those levels have the same charges and lie at least 5% of the gap apart in some functional, and both put 38 of these pairs in the same order. That leaves out any level that one of them doesn't settle, on which they may agree less. On whether a dopant can turn positive, negative, both or neither anywhere in the gap, they agree for 12 of the 14 whose stable charges both give. DD-RSH-CAM has too few of those levels to be compared."]}, "run_times": {"this_property": ["Our DFT code, r²SCAN single point (40 atoms, 3×3×3 k-mesh): 7 s on 4 vCPUs (AMD EPYC).", "Our DFT code, HSE06 single point with band energies (40 atoms, 3×3×3 k-mesh, bands at 4 k-points): 1.7 min on 32 vCPUs (AMD EPYC).", "Our DFT code, r²SCAN single point with band energies (40 atoms, 32 k-points, bands at 4 k-points): 18 s on 4 vCPUs (AMD EPYC).", "Our DFT code, r²SCAN DFPT Γ-point phonons, permittivity and Born charges with their ground state (40 atoms, 3×3×3 k-mesh, further k-points of its own for the field's response): 2.6 min on 16 vCPUs (AMD EPYC).", "pydefect, finite-size charge corrections, 105 runs: 2 to 4 s each on 4 vCPUs, summing to 4.4 min.", "Its runs, timed or not, include those on the perfect crystal, and any on an element, but not those behind its hull of competing phases."]}}